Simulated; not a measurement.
{"formula": "La4Co3RuO12", "space_group": "P-1", "property": "band gap", "method": {"name": "HSE06, without phonons or spin–orbit coupling", "program": "dft", "known_error": "In our tests on 44 magnetic insulators of 3d metals, HSE06 missed the measured gap, mostly an edge of absorption, by 0.7 eV on average, and was usually too wide."}, "notes": ["The least direct gap is taken within one spin.", "An atomic sphere holds only a third to three quarters of a 4d or 5d ion's spin.", "Coordinates of k are in the reciprocal axes of the conventional cell.", "The remaining notes are on the crystal's structure and ground state.", "r²SCAN+U can choose the wrong magnetic order, or give one to a crystal that really has none."], "caution": "Some of these results are doubtful; see the notes after them.", "structure": {"cell": {"a": 5.535, "b": 5.58, "c": 7.86, "alpha": 89.83, "beta": 89.7, "gamma": 90.24}, "sites": [["La", "2i", 0.0099, 0.4554, 0.7628], ["La", "2i", 0.4953, 0.9643, 0.7624], ["Co", "1a", 0, 0, 0], ["Co", "1b", 0, 0, 0.5], ["Co", "1e", 0.5, 0.5, 0], ["Ru", "1h", 0.5, 0.5, 0.5], ["O", "2i", 0.077, 0.9836, 0.2435], ["O", "2i", 0.2206, 0.7041, 0.542], ["O", "2i", 0.2067, 0.7206, 0.9617], ["O", "2i", 0.2784, 0.208, 0.9622], ["O", "2i", 0.2983, 0.2189, 0.5443], ["O", "2i", 0.4242, 0.4867, 0.2584]], "relaxed_in": "r²SCAN+U (U = 2.3 eV on Co)", "starting_structure": "a guess, made by putting other elements into another crystal's structure, and relaxing or resizing it with learned potentials"}, "values": {"band_gap_eV": 1.72, "gap_type": "indirect", "valence_top_at": "zone-boundary point k = (0.5, −0.5, 0)", "conduction_bottom_at": "zone-boundary point k = (0.5, 0, 0.5)", "least_direct_gap_eV": 1.77, "least_direct_gap_at": "zone-boundary point k = (0.5, 0, 0.5)", "sizes_of_the_largest_moments_within_atomic_spheres_μB": {"Co": 2.63, "Ru": 1.67, "O": 0.15}}, "ground_state": {"method": "r²SCAN+U", "program": "dft", "energy_above_hull_meV_per_atom": 0, "band_gap_eV": 0.99, "magnetic_order": "ferromagnetic", "kind_of_order_is_decided_in_this_method": false}, "notes_on_the_results": {"notes": ["Both edges belong to the minority spin.", "HSE06 can hold up moments and open a false gap in a compound of a 4d or 5d metal that is really a metal, as many ruthenates and molybdates are.", "The remaining notes are on the crystal's structure and ground state.", "The magnetic order is undecided, since the lowest states are too close to rank with confidence.", "The gap depends on the order: in r²SCAN+U and on the same k-points, another state, with opposed spins and no net moment, has a gap that is 0.14 eV wider.", "The ground state leaves out spin–orbit coupling, which is strong on Ru, and can change or remove the moments, and with them the order and any gap."]}, "run_times": {"this_property": ["HSE06 single point with band energies (20 atoms, 36 k-points, bands at 9 k-points, spin-polarised): 2.3 min on 16 vCPUs (AMD EPYC)."]}}